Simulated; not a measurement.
{"formula": "KInZrCl6", "space_group": "P-31c", "property": "effective masses", "method": {"name": "r²SCAN+rVV10 without spin–orbit coupling or phonons, as the bare bands' conductivity masses, averaged over each edge's carriers at 300 K", "program": "The DFT code and BoltzTraP2 26.3.1", "known_error": "In our tests against HSE06 with spin–orbit coupling, r²SCAN's mean masses were 8% off for the electrons of 12 semiconductors and 13% off for the holes of nine, which were mostly too light."}, "notes": ["A carrier's mass is the harmonic mean over directions.", "The distance to the next band is the least at one k-point, among the states within 0.1 eV of the edge.", "The remaining notes are on the crystal's structure and ground state.", "The gap of a halide in r²SCAN+rVV10 is typically 25 to 35% too narrow, by our tests."], "values": {"electron_mass_mₑ": 1.9, "electron_masses_by_direction_mₑ": {"in the ab plane": 2.2, "along c": 1.4}, "electron_density_of_states_mass_mₑ": 3.5, "effective_density_of_conduction_states_at_300_K_per_cm3": 1.6e+20, "conduction_bottom_at": "M", "distance_to_the_next_conduction_band_eV": 0.1, "hole_mass_mₑ": 0.87, "hole_masses_by_direction_mₑ": {"in the ab plane": 0.78, "along c": 1.1}, "hole_density_of_states_mass_mₑ": 0.84, "effective_density_of_valence_states_at_300_K_per_cm3": 1.9e+19, "valence_top_at": "Γ", "distance_to_the_next_valence_band_eV": 0.31}, "structure": {"cell": {"a": 7.502, "c": 11.479}, "sites": [["K", "2c", "1/3", "2/3", 0.25], ["In", "2b", 0, 0, 0], ["Zr", "2d", "2/3", "1/3", 0.25], ["Cl", "12i", 0.0619, 0.3973, 0.626]], "relaxed_in": "r²SCAN+rVV10", "starting_structure": "a calculated one from the Alexandria database"}, "ground_state": {"method": "r²SCAN+rVV10", "program": "dft", "energy_above_hull_meV_per_atom": 53, "magnetic_order": "none"}, "run_times": {"this_property": ["r²SCAN+rVV10 single point with band energies, 6 runs (18 atoms, 18 k-points): from 8 s (bands at 24 k-points) to 47 s (bands at 320 k-points) on 16 vCPUs (Intel Xeon), summing to 2.3 min.", "BoltzTraP2, band interpolation and Boltzmann transport (18 atoms, 8 bands, 271 irreducible k-points): 11 s on 4 vCPUs (AMD EPYC).", "Together these used 38 vCPU-minutes."]}}